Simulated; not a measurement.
{"formula": "TlFe2Se2", "space_group": "Cmcm", "property": "magnetic ground state among collinear orders", "method": {"name": "r²SCAN", "program": "dft", "known_error": "On insulators without a U in our tests, it told rightly whether a magnet has a net moment or is an antiferromagnet in 124 of 135, missed measured ordered moments by 0.4 μB on average, and gave an order to 9 of 22 that really have none. Its competing phases and elements may have used one too. Put on one zero, their energies agreed within 0.13 meV per atom in nine of ten, but about one magnetic run in fifty ended in another state."}, "notes": ["The moments are spins alone, and a site's is that within a sphere whose radius is about 0.4 of its atom's shortest bond.", "A label such as Se2 counts that element's sites, in the structure's order.", "The values with spin–orbit coupling rest on a further run, with no atom moved and the spins started along c. All the others leave it out.", "The ground state's band edges weren't searched for again with spin–orbit coupling, so its gap with that may be too wide. The ground state's two gaps alone don't show whether spin–orbit coupling has inverted the bands.", "In square sheets of Fe in tetrahedra, r²SCAN gives moments that are too large, and often a gap. Real crystals with such sheets are mostly metals, with smaller moments or, as in FeSe and LiFeAs, no magnetic order.", "r²SCAN puts the magnetic metals Cr, Fe and Co too low in energy beside many of their compounds, so this crystal's energy above the hull may be too high."], "caution": "Some of these results are doubtful; see the notes after them.", "structure": {"cell": {"a": 5.534, "b": 14.499, "c": 5.436}, "sites": [["Tl", "4c", 0, 0.2464, 0.25], ["Fe", "8e", 0.2264, 0, 0], ["Se", "4c", 0, 0.5989, 0.25], ["Se", "4c", 0, 0.8839, 0.25]], "relaxed_in": "r²SCAN", "starting_structure": "a calculated one from the Materials Project"}, "values": {"magnetic_order": "antiferromagnetic", "kind_of_order_is_decided_in_this_method": false, "net_moment_μB_per_formula_unit": 0.0, "site_moments_μB": {"Fe": [3.04, -3.04], "Se2": [0.09, -0.09]}, "with_spin_orbit": {"sizes_of_spin_moments_μB": {"Fe": 3.03}}, "without_it_on_the_same_k_points": {"sizes_of_spin_moments_μB": {"Fe": 3.04}}, "list_of_orders_from_another_structure_or_filling": [{"order": "the ground state's order (spins opposed in 1/4 of the Fe–Fe pairs at 2.72 Å and half at 7.35 Å)", "energy_meV_per_magnetic_atom": -48}, {"order": "spins opposed in 1/4 of the Fe–Fe pairs at 2.72 Å and none at 7.35 Å", "energy_meV_per_magnetic_atom": -46}, {"order": "spins opposed in 1/4 of the Fe–Fe pairs at 2.72 Å and all at 7.35 Å", "energy_meV_per_magnetic_atom": -46}, {"order": "parallel spins", "energy_meV_per_magnetic_atom": 0}, {"order": "spins opposed in all of the Fe–Fe pairs at 2.72 Å and all at 7.35 Å", "energy_meV_per_magnetic_atom": 268}]}, "ground_state": {"method": "r²SCAN", "program": "dft", "energy_above_hull_meV_per_atom": 26}, "notes_on_the_results": {"notes": ["By their coarse meshes of k-points, the list's energies can be several meV off.", "The runs in the list of orders had another structure, spin state or filling of the orbitals than the ground state, so their energies don't measure the coupling of its spins.", "The crystal's relaxation began in space group I4/mmm with 5 atoms in the primitive cell, and didn't keep that symmetry.", "The magnetic order is undecided, since the states that were compared may fill their orbitals differently. The values are for the one that ends lowest. Spins are parallel out to 2.72 Å, and opposed in all of the Fe–Fe pairs at 3.03 Å and in none at 3.70 Å. The spins form (110) layers 2.3 to 2.8 Å apart, two up and two down. In the usual tetragonal axes of the undistorted crystal, they are (112) layers.", "This is the lowest state found from 11 collinear starts. The list's distances and energies, per Fe, are from rougher runs with fewer k-points, on the structure to which parallel spins first relaxed. With the two compared states relaxed and with the full k-points, this state lies 82 meV per Fe below parallel spins. The list leaves out further states, from +8.0 up.", "This order drops a symmetry axis through the Fe ions, whose partly filled d level can then take a filling of its orbitals that parallel spins may have missed. So its difference from parallel spins may not be a coupling of the spins, and the order is in doubt.", "Parallel spins gain 45 meV per Fe by a distortion that changes the crystal's symmetry, to which an opposed order led, and the comparison allows for that."]}}